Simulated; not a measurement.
{"formula": "Ge", "space_group": "P6_3/mmc", "property": "a calculation that gave no result", "of": {"calculation": "the study of a defect in DD-RSH-CAM", "settings": {"put": "vacancy", "on": "Ge"}}, "method": {"name": "the study of a defect in DD-RSH-CAM, for the crystal as relaxed in r²SCAN", "program": "dft"}, "caution": "The crystal's structure or ground state is in some doubt; see the notes after the results.", "structure": {"cell": {"a": 3.996, "c": 6.603}, "sites": [["Ge", "4f", "1/3", "2/3", 0.063]], "relaxed_in": "r²SCAN", "starting_structure": "a calculated one from the Materials Project"}, "ground_state": {"method": "r²SCAN", "program": "dft", "energy_above_hull_meV_per_atom": 16, "magnetic_order": "none"}, "notes_on_the_results": {"notes": ["In r²SCAN the crystal has almost no gap, so it has no permittivity from which to take a share of exact exchange.", "The remaining notes are on the crystal's structure and ground state.", "Another structure of this formula, a measured one (COD 9011999) in space group Fd-3m, lies 15 meV per atom below the crystal.", "In r²SCAN, a gap as narrow as this crystal's is often half the real one, or less."]}}